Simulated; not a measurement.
{"formula": "Cu4AuZn5", "space_group": "P4/mmm", "property": "optical response and colour of a metal", "method": {"name": "r²SCAN", "program": "dft", "known_error": "In our tests on 21 metals, its reflectance near 633 nm missed the measured one by 4 percentage points in the median, but by 19 to 28 in copper, TiN and AuAl₂, and in an earlier test by 38 in VN."}, "notes": ["The spectrum is that of independent particles, without local fields or spin–orbit coupling. The free electrons' damping isn't calculated, but taken as 0.1 eV. The transitions between bands are smeared by 0.1 eV, and their lifetimes, which would smooth peaks and dips, are left out.", "A reflectance is a flat surface's at normal incidence, and the colour is that of its mirror reflection in daylight. They and ε are means over polarisations. The film is free-standing and has that mean ε, and the sunlight is AM1.5G. The sphere is far smaller than the wavelength, and a value for a range is a mean over photon energy. The dip is the lowest clear local minimum from 390 to 750 nm, and its place is only rough.", "r²SCAN puts the filled d bands of Cu too high, so any transitions from them begin too low, in a true metal by some tenths of an eV.", "The lowest plasmon is taken as the first energy at which ε₁ rises through zero with an ε₂ under 2, or under 5 if that zero is sharp. The strongest peak of energy loss can lie far higher. Over 8 eV ε₁ often grazes zero, so the plasmon can be many eV wide, and another zero could have counted. Its energy hasn't been tested against measurement."], "structure": {"cell": {"a": 2.984, "c": 14.695}, "sites": [["Cu", "2g", 0, 0, 0.2139], ["Cu", "2g", 0, 0, 0.4043], ["Au", "1a", 0, 0, 0], ["Zn", "1d", 0.5, 0.5, 0.5], ["Zn", "2h", 0.5, 0.5, 0.1177], ["Zn", "2h", 0.5, 0.5, 0.3084]], "relaxed_in": "r²SCAN", "starting_structure": "a calculated one from the Alexandria database"}, "values": {"unscreened_plasma_energy_of_free_electrons_eV": 8.62, "least_unscreened_plasma_energy_over_polarisations_eV": 7.99, "polarisation_of_plasmon_and_onset": "across c", "lowest_plasmon_eV": 12.97, "interband_onset_eV": null, "reflectance_percent": {"450 nm": 47, "550 nm": 61, "633 nm": 92, "650 nm": 93}, "permittivity_at_633_nm": {"ε1": -14, "ε2": 2.4}, "dip_in_reflectance": {"wavelength_nm": 510, "reflectance_percent": 43}, "interband_ε2": {"0.5 eV": 62, "0.75 eV": 23, "1 eV": 9.8, "1.25 eV": 3.9, "1.5 eV": 2.6, "2 eV": 1.4, "3 eV": 12, "5 eV": 4.8}, "plasmonic_quality_−ε1/ε2_at_633_nm": 5.9, "colour_CIELAB": {"L*": 85, "a*": 19, "b*": 19, "C*": 27}, "sunlight_absorbed_by_an_opaque_piece_percent": 18, "daylight_through_a_10_nm_film_percent": 56, "width_of_hyperbolic_range_eV": 0.0, "absorption_of_a_small_sphere_in_water_um2_per_um3": {"400 to 700 nm": 24, "700 to 1350 nm": 0.65}, "mean_interband_ε2_from_800_to_2500_nm": 16}, "ground_state": {"method": "r²SCAN", "program": "dft", "energy_above_hull_meV_per_atom": 9, "magnetic_order": "none"}, "notes_on_the_results": {"notes": ["The free electrons' plasma energy is 8.62 eV (8.9 across c and 8.0 along c). The plasmon is given for light polarised across c, where the crystal conducts best. With the transitions between bands, the lowest plasmon lies at 12.97 eV, where that polarisation's ε₁ rises through zero and ε₂, with the free electrons' part, is 1.3.", "Up to 8 eV, the mean ε₂ of the transitions between bands has a local peak of 12 at 3.1 eV. For light polarised across c, the ε₂ of the transitions between bands is already over 1 at 0.3 eV, the lowest energy that is looked at, so no onset is given. A clear window, in which it stays under 1 just above the plasmon, is looked for only where the plasmon lies under 5 eV.", "At 633 nm, depending on the polarisation, it reflects 91% across c and 94% along c, a contrast of 3 points.", "Between 0.5 and 5 eV, a small sphere of it in water absorbs with its most prominent peak at 2.29 eV, where its cross-section for each volume is 54 μm² per μm³ and ε is −4.6 + 2.6i for the polarisation that absorbs most. By 5 eV that cross-section has risen further, to 109. The sphere's plasmon needs ε₁ near −3.5 and a small ε₂.", "From 2.51 eV to 2.79 eV, ε₁ is negative for one polarisation and positive for another. But to count as hyperbolic it has to be larger in size than ε₂ in both, and no such range is 0.05 eV wide. Within that stretch it comes nearest at 2.60 eV, where ε is −2.4 + 10i across c and 0.59 + 8.8i along c."]}, "run_times": {"this_property": ["r²SCAN single point with independent-particle optics (10 atoms, 484 k-points, 242-point k-mesh for the optics, 122 bands, k·p interpolation between the k-points): 96 s on 4 vCPUs (AMD EPYC)."]}}